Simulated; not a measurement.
{"formula": "Mg6SeS5", "space_group": "C2/m", "property": "point defect", "of": {"defect": "Se vacancy"}, "method": {"name": "DD-RSH-CAM supercell at one k-point, with the atoms held where r²SCAN left them after a search in PBEsol, and corrected for its size", "program": "VASP 6.6.1, with our DFT code for the band gap and the permittivities, and pydefect 0.10.1 for the correction", "known_error": "Seven anion vacancies' levels were 0.2 eV from measured ones on average."}, "notes": ["Charges from +2 to −2 were calculated, in a supercell of 48 atoms whose images lie 9.8 Å apart. There, at one mean-value k-point, away from Γ, VASP relaxed twelve defect structures with PBEsol, and then, with r²SCAN, the best at each charge that the defect held. A relaxation stops, often at its first step in the second functional, once it is predicted to gain under 4 meV more in the first or 8 meV in the second, and that gain is counted. One that runs out of steps may have up to 50 meV left. The size correction (after Kumagai and Oba) uses a static permittivity of 15.3.", "The remaining notes are on the crystal's structure and ground state.", "The gap in r²SCAN is typically 20 to 30% too narrow, by our tests."], "values": {"host_band_gap_eV": 4.13, "stable_charges": [2, 1, 0], "transition_levels": [{"charges": "+2/+1", "above_valence_band_eV": 2.57, "below_conduction_band_eV": 1.57}, {"charges": "+1/0", "above_valence_band_eV": 2.88, "below_conduction_band_eV": 1.26}]}, "structure": {"cell": {"a": 6.43, "b": 11.138, "c": 6.428, "beta": 109.47}, "sites": [["Mg", "4i", 0.2568, 0, 0.7463], ["Mg", "8j", 0.245, 0.3293, 0.7475], ["Se", "2a", 0, 0, 0], ["S", "2d", 0, 0.5, 0.5], ["S", "4g", 0, 0.3336, 0], ["S", "4h", 0, 0.1667, 0.5]], "relaxed_in": "r²SCAN", "starting_structure": "a calculated one from the Alexandria database"}, "ground_state": {"method": "r²SCAN", "program": "our DFT code", "energy_above_hull_meV_per_atom": 9, "magnetic_order": "none"}, "notes_on_the_results": {"notes": ["VASP then ran DD-RSH-CAM on five of the defect's structures and on the perfect cell, with the atoms held. Those are the states that were stable in r²SCAN or might become so, and the hybrid hasn't tested any other charge. The valence-band top is the perfect cell's highest level, moved by r²SCAN's step from its k-point to the true top, and the gap of 4.1 eV is DD-RSH-CAM's by our DFT code. DD-RSH-CAM's share of exact exchange falls from 100% at short range to 20% at long range, which is the inverse of the crystal's electronic permittivity, and is half way between at 0.4 Å.", "As the Fermi level rises through the gap, the defect's charge goes from +2 to +1, then 0. (+2/+1) lies 2.57 eV above the valence-band top and 1.57 eV below the conduction-band bottom. (+1/0) lies 2.88 eV above the valence-band top and 1.26 eV below the conduction-band bottom. No negative state was found to be stable in the gap (though the crossing (0/−1) lies only 0.12 eV inside the conduction band).", "Counting from the valence-band top, the study from r²SCAN's energies, in HSE06's gap of 3.5 eV, has (+2/+1) at 2.22 eV; (+1/0) at 2.60 eV. That puts (+2/+1) 1.32 eV and (+1/0) 0.93 eV below HSE06's conduction-band bottom.", "At a charge of +2, its 6 nearest Mg (at first 2.68 Å away) move about 0.2 Å outwards. At a charge of +1, with one unpaired electron, its 6 nearest Mg (at first 2.68 Å away) move about 0.05 Å outwards. At a charge of 0, its 6 nearest Mg (at first 2.68 Å away) move about 0.15 Å inwards."]}, "run_times": {"this_property": ["Our DFT code, r²SCAN DFPT permittivity and Born charges with their ground state (12 atoms, 36 k-points, further k-points of its own for the field's response): 26 s on 16 vCPUs (AMD EPYC).", "Our DFT code, RPA@r²SCAN dielectric matrix at one q-point with its ground state (12 atoms, 3 k-points, 905 empty bands, 150 eV screening cutoff): 12 s on 16 vCPUs (AMD EPYC).", "Our DFT code, DD-RSH-CAM single point (12 atoms, 3×3×3 k-mesh): 24 s on 16 vCPUs (AMD EPYC).", "Our DFT code, DD-RSH-CAM's screened stand-in single point with band energies (12 atoms, 3×3×3 k-mesh, bands at 3 k-points): 45 s on 16 vCPUs (AMD EPYC).", "Our DFT code, r²SCAN single point (12 atoms, 36 k-points): 8 s on 4 vCPUs (AMD EPYC).", "Our DFT code, HSE06 single point with band energies (12 atoms, 3×3×3 k-mesh, bands at 3 k-points): 40 s on 16 vCPUs (AMD EPYC).", "Our DFT code, r²SCAN single point with band energies (12 atoms, 100 k-points, bands at 4 k-points): 9 s on 4 vCPUs (AMD EPYC).", "Our DFT code, r²SCAN DFPT Γ-point phonons, permittivity and Born charges with their ground state (12 atoms, 36 k-points, further k-points of its own for the field's response): 37 s on 16 vCPUs (AMD EPYC).", "pydefect, finite-size charge corrections, 17 runs: 2 s each on 4 vCPUs, summing to 34 s.", "Its runs, timed or not, include those on the perfect crystal, and the semilocal search for the defect's structures."]}}